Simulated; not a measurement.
{"formula": "Ca5NbN5", "space_group": "Cm", "property": "large polarons", "method": {"name": "r²SCAN, by Fröhlich's model and Feynman's solution of it, from the band masses, the Born charges and the vibrations at Γ", "program": "dft", "known_error": "In our tests on six simple semiconductors and halides, the electrons' coupling lay within 20% of the value that follows from measurements in five (listed by Devreese, arXiv:cond-mat/0004497) and was half of it in CuCl (whose measured phonon we took from memory), and holes, edges of d or f bands and compounds of Pb, Bi or Po weren't tested."}, "notes": ["Masses are in electron masses, at the polar phonons' energy from each band edge, and α is the Fröhlich coupling. The model leaves out short-range forces, which can trap a carrier whatever its α.", "Here k is in the reciprocal vectors of the cell that is given."], "caution": "Some of these results are doubtful; see the notes after them.", "structure": {"cell": {"a": 11.963, "b": 6.936, "c": 8.788, "beta": 100.24}, "sites": [["Ca", "2a", 0, 0, 0], ["Ca", "2a", 0.0966, 0, 0.6746], ["Ca", "2a", 0.3665, 0, 0.3343], ["Ca", "2a", 0.5064, 0, 0.0434], ["Ca", "4b", 0.1226, 0.2413, 0.3493], ["Ca", "4b", 0.2376, 0.2552, 0.0173], ["Ca", "4b", 0.3622, 0.261, 0.6572], ["Nb", "2a", 0.6081, 0, 0.7299], ["Nb", "2a", 0.871, 0, 0.2797], ["N", "2a", 0.1835, 0, 0.1551], ["N", "2a", 0.2468, 0, 0.541], ["N", "2a", 0.5573, 0, 0.5103], ["N", "2a", 0.7035, 0, 0.2029], ["N", "2a", 0.7745, 0, 0.8067], ["N", "2a", 0.9256, 0, 0.4987], ["N", "4b", 0.0487, 0.2764, 0.833], ["N", "4b", 0.4276, 0.2741, 0.1816]], "relaxed_in": "r²SCAN", "starting_structure": "a calculated one from the Materials Project"}, "values": {"electron_frohlich_coupling": 1.42, "electron_polaron_binding_meV": 83, "electron_polaron_mass_m_e": 0.93, "hole_frohlich_coupling": null, "hole_polaron_binding_meV": null, "hole_polaron_mass_m_e": null, "mean_longitudinal_polar_phonon_meV": 57}, "ground_state": {"method": "r²SCAN", "program": "dft", "energy_above_hull_meV_per_atom": 18, "magnetic_order": "none"}, "notes_on_the_results": {"notes": ["ε∞ is 5.81 and ε₀ is 15.9, and 1/ε∞ − 1/ε₀, as a mean over directions, is 0.109. The longitudinal polar modes that screen most lie between 28 and 89 meV. One mean stands for them only roughly.", "Electrons, at Γ: the conductivity mass is 0.72, and α uses ⟨√m⟩² = 0.67. Summed over the polar modes, α is 1.42, and with a mean phonon of 57 meV the length √(ħ/2mω) is 10.0 Å. The polaron is bound by 82.5 meV, and its mass is 0.93.", "Holes, at the zone-boundary point k = (0, 0, 0.5): the conductivity mass is 3.7, and α uses ⟨√m⟩² = 3.0. Summed over the polar modes, α is 2.98, and with a mean phonon of 57 meV the length √(ħ/2mω) is 4.7 Å. The polaron is bound by 177 meV, and its mass is 8.5. With the band's anisotropy, the coupling adds to the polaron's mass, to first order, as α = 3.98 would in a round band. By direction and band, the masses run from about 1.2 to 11 or more, so one mass stands for them only roughly. So heavy a carrier, with so short a length, may really be a small polaron, which this model doesn't describe. Many carriers would lie further from the edge than the band was followed, so the conductivity mass and the polaron's mass are rough. The band is no ellipsoid, and by a rough estimate its warping could change the polaron's mass by over a fifth. None of these numbers for the holes counts as a value, since in some directions their band turns back short of the energy at which its mass is fitted, so that the fitted masses jump from one direction to the next, and since in r²SCAN another valley at Γ, or a flat stretch of the band, lies within 0.05 eV of their edge, and the model leaves that out.", "Each band within 0.12 eV of an edge is calculated out to 0.4 Å⁻¹ from it, and interpolated smoothly between the calculated directions. The conductivity mass is from the carriers' mean squared speed in those bands, by Boltzmann's weights. Their kT is set to two fifths of the phonons' energy, so that a parabolic band's current would be carried at that energy.", "For the coupling and the range of masses, a band is taken as a parabola in each direction, which understates α and the polaron's mass where it flattens further out. Where it doesn't reach the phonons' energy, the parabola is fitted where it comes nearest to that, and is rough. In the coupling, a split-off band counts by its Boltzmann factor at 300 K, or is left out if it's over 0.04 eV away and flat in some direction. A polaron's mass is the conductivity mass times the factor that Feynman's whole solution gives for the ellipsoid that best fits its band.", "With so narrow a calculated gap, ε∞ and a light band's mass can be far off, and the polarons' values with them.", "The remaining notes are on the crystal's structure and ground state.", "The crystal lies 18 meV per atom above another structure of this formula, one built by analogy with a form of Sr₅NbN₅, in space group Pbcm.", "At its size, the gap in r²SCAN is typically 20 to 40% too narrow, by our tests, and can be under half the real one."]}, "run_times": {"this_property": ["r²SCAN DFPT Γ-point phonons, permittivity and Born charges with their ground state (22 atoms, 72 k-points, further k-points of its own for the field's response): 4.1 min on 16 vCPUs (Intel Xeon).", "r²SCAN single point with band energies, 2 runs (22 atoms, 30 k-points, bands at 105 k-points): 42 to 44 s each on 16 vCPUs (Intel Xeon).", "r²SCAN single point with band energies, 2 runs (22 atoms, 30 k-points, bands at 5 k-points): 31 to 43 s each on 4 vCPUs (Intel Xeon).", "Together these used 93 vCPU-minutes."]}}